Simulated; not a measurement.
{"formula": "ScAuZn", "space_group": "P-6m2", "property": "orbital make-up of the electronic states", "method": {"name": "r²SCAN, with Löwdin's projections of the states", "program": "our DFT code", "known_error": "In our tests on 61 crystals, our DFT code and VASP agreed within 0.05 eV on a centre and 1 point on a share nine times in ten, but another choice of orbitals often changes a share by 10 to 60% of itself, and typically moves a centre by 0.1 eV, or by 0.3 for an early metal's d and 0.7 for a metal's p."}, "notes": ["Our DFT code projects the states on free atoms' orbitals, made orthogonal by Löwdin's method, and our own script averages over energy, so counts and shares are approximate.", "A shell's centre is the mean energy of the middle 80% of its filled states, over all its element's atoms, and its marks are the means around their 10% and 90% points. Its count includes its share of the bonds, so a formally empty shell has one too.", "In our tests against measurement (in arXiv:1505.05245 and arXiv:2007.11150), r²SCAN put the d states of Zn and Cd 1.6 to 3.2 eV too high.", "Energies are from the Fermi level, and states are counted down to −12 eV, or −17 for Sc 3d and Zn 3d. A shell may have gaps between its marks, so its centre is a mean and needn't be a level. Weight in a distant band can pull a mark far out, and the centre too.", "Densities of states are of both spins, and are converged to about 5%, except beside narrow peaks and in dips. Those at the Fermi level are averaged over about 0.1 eV, so beside a steep edge they take in its tail.", "The rest of the states lies in shells that aren't named, such as most elements' outer s, or in no orbital, as between the atoms. Most metals' empty p shells aren't projected on, so their neighbours' counts and shares take in part of that weight.", "The d shell of Sc is wide enough to take in part of the neighbours' states, so its weight in the filled states and at the Fermi level can be too high.", "These states are calculated without spin–orbit coupling, which would split Au 5d."], "values": {"filled_shells": {"Sc 3d": {"electrons_per_atom": 2.0, "centre_eV": -2.02, "lower_mark_eV": -5.9, "upper_mark_eV": -0.2}, "Au 5d": {"electrons_per_atom": 9.6, "centre_eV": -5.01, "lower_mark_eV": -6.4, "upper_mark_eV": -3.9}, "Zn 3d": {"electrons_per_atom": 10.0, "centre_eV": -7.42, "lower_mark_eV": -7.7, "upper_mark_eV": -6.6}}, "states_at_the_fermi_level_per_eV_per_atom": 0.47, "mean_states_per_eV_per_atom_in_ranges_from_the_fermi_level": {"−1.5 to 0 eV": 0.51, "−0.3 to 0 eV": 0.53, "0 to 0.3 eV": 0.44, "0 to 1.5 eV": 0.62}, "shares_at_the_fermi_level_percent": {"Sc 3d": 57, "Au 5d": 4, "Zn 3d": 1, "the rest": 38}, "states_at_the_fermi_level_per_eV_per_atom_of_its_element": {"Sc 3d": 0.81, "Au 5d": 0.059, "Zn 3d": 0.007}}, "structure": {"cell": {"a": 4.432, "c": 3.169}, "sites": [["Sc", "1a", 0, 0, 0], ["Au", "1d", "1/3", "2/3", 0.5], ["Zn", "1f", "2/3", "1/3", 0.5]], "relaxed_in": "r²SCAN", "starting_structure": "a calculated one from the Alexandria database"}, "ground_state": {"method": "r²SCAN", "program": "our DFT code", "energy_above_hull_meV_per_atom": 37, "magnetic_order": "none"}, "notes_on_the_results": {"notes": ["Within 1.5 eV of the Fermi level the density of states, per eV and atom and averaged over about 0.1 eV, is highest (0.95) at +0.70 eV. It stays above half of that from +0.28 to +1.18 eV. Within 1.5 eV of the Fermi level it is lowest (0.28) at −1.25 eV.", "The remaining notes are on the crystal's structure and ground state.", "The crystal lies 37 meV per atom above another structure of this formula, one from OQMD in space group P-62m."]}, "run_times": {"this_property": ["Our DFT code, r²SCAN single point with density of states (3 atoms, 891 k-points, 6,069-point k-mesh for the density of states): 29 s on 4 vCPUs (Intel Xeon)."]}}